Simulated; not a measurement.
{"formula": "Cu2GeSeS2", "space_group": "Imm2", "property": "band gap", "method": {"name": "HSE06, without phonons or spin–orbit coupling, but for the values that name the coupling", "program": "dft", "known_error": "In our tests on 80 compounds of Cu or Ag, HSE06 missed the measured gap by 0.35 eV on average, and was usually too narrow."}, "notes": ["The change that spin–orbit coupling makes to the gap is from HSE06 made self-consistent with it.", "The remaining notes are on the crystal's structure and ground state.", "r²SCAN puts Cu's and Ag's filled d levels too high, so such a compound's gap is typically 0.6 to 1.1 eV too narrow, and can close."], "values": {"band_gap_eV": 0.69, "gap_type": "direct", "valence_top_at": "Γ", "conduction_bottom_at": "Γ", "least_direct_gap_eV": 0.69, "band_gap_with_spin_orbit_eV": 0.69, "least_direct_gap_with_spin_orbit_eV": 0.69}, "structure": {"cell": {"a": 3.83, "b": 11.264, "c": 5.378}, "sites": [["Cu", "4d", 0, 0.323, 0], ["Ge", "2a", 0, 0, 0.057], ["Se", "2b", 0, 0.5, 0.2689], ["S", "4d", 0, 0.1684, 0.2734]], "relaxed_in": "r²SCAN", "starting_structure": "a calculated one, made by putting other elements into a structure from the Materials Project or the Crystallography Open Database and relaxing it with the learned potential PET-OMat"}, "ground_state": {"method": "r²SCAN", "program": "dft", "energy_above_hull_meV_per_atom": 2, "band_gap_eV": 0.0, "magnetic_order": "none"}, "notes_on_the_results": {"notes": ["The structure was relaxed as a metal's, since r²SCAN leaves it no gap."]}, "run_times": {"this_property": ["HSE06 single point with band energies, 2 runs (6 atoms, 135 k-points): 21 s (bands at 6 k-points) and 23 s (bands at 4 k-points) on 16 vCPUs (AMD EPYC).", "HSE06 single point (6 atoms, 135 k-points): 45 s on 16 vCPUs (AMD EPYC).", "r²SCAN+SOC single point with band energies (6 atoms, 240 k-points, with a search for the band edges over many further k-points): 17 s on 16 vCPUs (AMD EPYC).", "HSE06+SOC single point with band energies, 2 runs (6 atoms, 135 k-points): 3.3 min (bands at 4 k-points) and 3.7 min (bands at 2 k-points) on 16 vCPUs.", "Together these used 2.3 vCPU-hours."]}}